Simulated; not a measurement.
{"formula": "YRu2Ge3", "space_group": "Cmcm", "property": "plasma frequency and Fermi velocity", "method": {"name": "r²SCAN", "program": "The DFT code and BoltzTraP2 26.3.1", "known_error": "In our tests on 28 metals, its plasma frequencies missed the measured ones by 13% in the median and were mostly too high, most of all in the magnets Fe and FeSn, at 1.7 and 2.6 times the measured."}, "notes": ["BoltzTraP2 interpolated the bands from 193 irreducible k-points. The sums over the Fermi surface are at 300 K, without spin–orbit coupling. The plasma frequency is Drude's, unscreened. All electrons are taken to have one mean free path λ, which isn't calculated. Correlations that make electrons heavier are left out."], "structure": {"cell": {"a": 4.208, "b": 12.003, "c": 8.396}, "sites": [["Y", "4c", 0, 0.1927, 0.25], ["Ru", "4a", 0, 0, 0], ["Ru", "4c", 0, 0.4726, 0.25], ["Ge", "4c", 0, 0.8732, 0.25], ["Ge", "8f", 0, 0.3833, 0.5252]], "relaxed_in": "r²SCAN", "starting_structure": "a calculated one from the Alexandria database"}, "values": {"plasma_frequency_eV": 3.22, "rms_fermi_velocity_1e5_m_per_s": 4.62, "resistivity_times_mean_free_path_1e-16_ohm_m2": 22.7, "lowest_plasma_frequency_eV": 2.57, "highest_plasma_frequency_eV": 3.8, "resistivity_times_mean_free_path_along_best_axis_1e-16_ohm_m2": 17.0, "resistivity_times_mean_free_path_along_worst_axis_1e-16_ohm_m2": 33.2}, "ground_state": {"method": "r²SCAN", "program": "dft", "energy_above_hull_meV_per_atom": 103, "magnetic_order": "none"}, "notes_on_the_results": {"notes": ["The plasma frequency is 3.80 eV along a, 3.19 along c and 2.57 along b, with a root mean square of 3.22. On their own k-mesh, these sums have 0.33 states per eV and atom at the Fermi level.", "The resistivity times λ is 17.0 × 10⁻¹⁶ Ω m² along a, 23.1 along c and 33.2 along b, with a harmonic mean of 22.7."]}, "run_times": {"this_property": ["r²SCAN single point with band energies, 3 runs (12 atoms, 240 k-points): from 8 s (bands at 193 k-points) to 38 s (bands at 320 k-points) on 16 vCPUs, summing to 60 s.", "BoltzTraP2, band interpolation and Boltzmann transport, 2 runs (12 atoms, 7 bands): 3 s (81 irreducible k-points) and 3 s (193 irreducible k-points) on 4 vCPUs (AMD EPYC).", "Together these used 16 vCPU-minutes."]}}